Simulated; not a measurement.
{"formula": "Pa", "space_group": "I4/mmm", "property": "surface energy and work function", "of": {"face": "(1 1 0)", "termination": "Pa, with Pa at 2.78 Å beneath it as cut"}, "method": {"name": "r²SCAN on a slab", "program": "dft", "known_error": "In our r²SCAN tests, work functions were 0.2 eV too low on average and up to 0.7 (37 faces of 16 crystals), and five elements' mean surface energies within 21% of measurement; compounds' are untested."}, "notes": ["The slab has no spin, so any moment that Pa would take up at the face is left out.", "The surface stress is rough: in our test on one face of a metal, it went from 0.8 to 1.9 N/m with the mesh and the thickness.", "The cut breaks 22.7 Pa–Pa (3.20 Å) bonds per nm², for the two new faces together.", "The slab is bare and stoichiometric. A learned potential (PET-OMat) chose its cut and starting positions, from which r²SCAN relaxed it. A reconstruction may have been missed, and no other thickness was tried.", "The values leave out spin–orbit coupling.", "The remaining notes are on the crystal's structure and ground state.", "DFT can miss strong correlation in the 5f bands of protactinium, so the real states at the Fermi level may be quite different."], "values": {"surface_energy_J_per_m2": 1.46, "work_function_eV": 3.54, "tensile_surface_stress_averaged_over_directions_N_per_m": 2.1, "outer_atoms_move_out_from_slab_middle_A": {"Pa": -0.05}}, "structure": {"cell": {"a": 3.927, "c": 3.175}, "sites": [["Pa", "2a", 0, 0, 0]], "relaxed_in": "r²SCAN", "starting_structure": "a measured one from the Crystallography Open Database", "slab": {"atoms": 6, "thickness_A": 16.7, "surface_cell": {"a": 3.17, "b": 3.2, "gamma": 119.8}}}, "ground_state": {"method": "r²SCAN", "program": "dft", "energy_above_hull_meV_per_atom": 0, "magnetic_order": "none"}, "run_times": {"this_property": ["The learned potential PET-OMat, screening and relaxations of candidate slabs, 3 runs (at most 112 atoms): from 14 s (1 face) to 77 s (12 faces) on 16 vCPUs (AMD EPYC), summing to 1.9 min.", "r²SCAN relaxation in a fixed cell (6 atoms, 144 k-points, cell with vacuum, 4 steps): 32 s on 4 vCPUs (AMD EPYC).", "r²SCAN relaxation in a fixed cell, 3 runs (cell with vacuum): from 11 s (6 atoms, 144 k-points, 4 steps) to 37 s (16 atoms, 60 k-points, 5 steps) on 16 vCPUs (AMD EPYC), summing to 65 s.", "r²SCAN single point, 7 runs: from 20 s (1 atom, 7,776 k-points) to 55 s (8 atoms, 252 k-points, cell with vacuum) on 4 vCPUs (AMD EPYC), summing to 4.4 min.", "r²SCAN single point (16 atoms, 126 k-points, cell with vacuum): 36 s on 16 vCPUs (AMD EPYC).", "Together these used 77 vCPU-minutes.", "These runs were for 4 cuts of its faces together."]}}